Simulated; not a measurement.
{"formula": "Hf3Cu4Si6", "space_group": "I4/mmm", "property": "orbital make-up of the electronic states", "method": {"name": "r²SCAN, with Löwdin's projections of the states", "program": "our DFT code", "known_error": "In our tests on 61 crystals, our DFT code and VASP agreed within 0.05 eV on a centre and 1 point on a share nine times in ten, but another choice of orbitals often changes a share by 10 to 60% of itself, and typically moves a centre by 0.1 eV, or by 0.3 for an early metal's d and 0.7 for a metal's p."}, "notes": ["Our DFT code projects the states on free atoms' orbitals, made orthogonal by Löwdin's method, and our own script averages over energy, so counts and shares are approximate.", "A shell's centre is the mean energy of the middle 80% of its filled states, over all its element's atoms, and its marks are the means around their 10% and 90% points. Its count includes its share of the bonds, so a formally empty shell has one too.", "Energies are from the Fermi level, and states are counted down to −12 eV, or −17 for Hf 5d and Si 3p. A shell may have gaps between its marks, so its centre is a mean and needn't be a level. Weight in a distant band can pull a mark far out, and the centre too.", "Densities of states are of both spins, and are converged to about 5%, except beside narrow peaks and in dips. Those at the Fermi level are averaged over about 0.1 eV, so beside a steep edge they take in its tail.", "The rest of the states lies in shells that aren't named, such as most elements' outer s, or in no orbital, as between the atoms. Most metals' empty p shells aren't projected on, so their neighbours' counts and shares take in part of that weight.", "These states are calculated without spin–orbit coupling, which would split Hf 5d."], "values": {"filled_shells": {"Hf 5d": {"electrons_per_atom": 3.4, "centre_eV": -2.94, "lower_mark_eV": -7.8, "upper_mark_eV": -0.7}, "Cu 3d": {"electrons_per_atom": 9.7, "centre_eV": -4.19, "lower_mark_eV": -5.5, "upper_mark_eV": -2.7}, "Si 3p": {"electrons_per_atom": 3.0, "centre_eV": -4.0, "lower_mark_eV": -8.0, "upper_mark_eV": -1.2}}, "states_at_the_fermi_level_per_eV_per_atom": 0.21, "mean_states_per_eV_per_atom_in_ranges_from_the_fermi_level": {"−1.5 to 0 eV": 0.35, "−0.3 to 0 eV": 0.2, "0 to 0.3 eV": 0.21, "0 to 1.5 eV": 0.25}, "shares_at_the_fermi_level_percent": {"Hf 5d": 43, "Si 3p": 36, "Cu 3d": 9, "the rest": 12}, "states_at_the_fermi_level_per_eV_per_atom_of_its_element": {"Hf 5d": 0.4, "Cu 3d": 0.064, "Si 3p": 0.16}}, "structure": {"cell": {"a": 3.683, "c": 27.997}, "sites": [["Hf", "2a", 0, 0, 0], ["Hf", "4e", 0, 0, 0.3248], ["Cu", "8g", 0, 0.5, 0.0907], ["Si", "4d", 0, 0.5, 0.25], ["Si", "4e", 0, 0, 0.1466], ["Si", "4e", 0, 0, 0.4592]], "relaxed_in": "r²SCAN", "starting_structure": "a calculated one, made by putting other elements into a structure from the Materials Project or the Crystallography Open Database and relaxing it with the learned potential PET-OMat"}, "ground_state": {"method": "r²SCAN", "program": "our DFT code", "energy_above_hull_meV_per_atom": 0, "magnetic_order": "none"}, "notes_on_the_results": {"notes": ["Within 1.5 eV of the Fermi level the density of states, per eV and atom and averaged over about 0.1 eV, is highest (0.51) at the lower end of that range. Within 1.5 eV of the Fermi level it is lowest (0.18) at +0.50 eV."]}, "run_times": {"this_property": ["Our DFT code, r²SCAN single point with density of states (13 atoms, 10×10×10 k-mesh, 18×18×18 k-mesh for the density of states): 49 s on 16 vCPUs (AMD EPYC)."]}}